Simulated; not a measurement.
{"material": "amorphous SiO₂/largely crystalline HfO₂ with an oxide layer of 75% P and 25% Al", "family": "dipole layers between amorphous silica and largely crystalline hafnia", "design": {"dopant": "P", "codopant": "Al", "share": 25}, "added_cations_1e14_per_cm2": {"Al": 1.81, "P": 5.44}, "method": "Learned potentials made this structure. NEP89 quenched the two films, and PET-MAD relaxed them, and then, with every mass set to 25 u, melted the middle of the stack at 5000 K, held it at 3200 K for 4.5 ps, cooled it to 1400 K in 9 ps and then to 100 K, and relaxed it. r²SCAN at 500 eV (PAW, Γ point, dipole correction) then relaxed it for up to 12 steps, towards 0.12 eV/Å. Atoms tagged 0 stayed where the potentials put them, and those tagged 2 moved as one body. The undoped stacks' and crystalline oxides' values were calculated beforehand in the DFT code, with the same PAW files. A threshold shift is the vacuum step of a blank, which is the same stack with a layer of HfO₂, less this stack's. In trials with P alone, no chain of bonds joined the silica to the hafnia in 3 of 16 cells. The shift of such a cell is that of two separate faces with the oxide between them, and not of a bonded gate stack.", "check_against_measurements": "This method missed its check: for six elements, differences between mean shifts were 0.32 V off, where 0.25 was allowed and predicting no change gives 0.44. That supports a large change's direction, and not its size. The other quantities are unchecked. Measured with Al alone, in other stacks: +40 mV for each 10¹⁴/cm² (Suarez-Segovia et al., IEEE Electron Device Letters), and +0.12 V for 0.56 nm of its oxide (Zheng et al., IEEE Transactions on Electron Devices, 2022). No measured shift was compared for P.", "limits": "There is no silicon channel, gate metal or fixed charge, and the layer was put at the interface by hand. The potentials have no explicit long-range electrostatics. PET-MAD's energies favour large dipoles more than r²SCAN's do, so it probably exaggerates differences between layers. The slab's free faces can set its gap. The melt's height is fixed by an assumed volume for each oxide, which the added thickness mostly repeats.", "note": "This is one small glass. Its step scatters from glass to glass by 0.6 to 1.2 V, depending on the layer, so only the mean of many is a prediction. A state's shares are as the DFT code divides it among the atoms, and another division would give other shares.", "zero_of_the_shifts": "The blank only adds HfO₂ to HfO₂, which should shift nothing, yet its vacuum step lies 0.26 ± 0.05 V from that of the stack with no layer, for an unknown cause. So the zero of these shifts is unsure by about that much, and those from the blank were mostly more negative than the measured ones.", "threshold_shift_of_all_cells_V": {"mean": -0.291, "standard_error": 0.093, "cells": 126, "mean_from_the_stack_with_no_layer": -0.027}, "r2SCAN": {"vacuum_step_hafnia_less_silica_eV": -1.196, "slab_gap_eV": 4.101, "highest_filled_state_shares": {"O": 0.94, "Si": 0.01, "Hf": 0.0, "P": 0.05, "Al": 0.0}, "lowest_empty_state_shares": {"O": 0.39, "Si": 0.0, "Hf": 0.61, "P": 0.0, "Al": 0.0}, "threshold_shift_V": -0.494, "largest_force_left_eV_per_angstrom": 0.088, "dopants": {"Al": {"effective_coordination_number": 3.96, "oxygen_bond_angstrom": 1.776, "share_of_its_oxygens_on_Si": 0.0, "share_of_its_oxygens_on_Hf": 0.25}, "P": {"effective_coordination_number": 3.9, "oxygen_bond_angstrom": 1.536, "share_of_its_oxygens_on_Si": 0.17, "share_of_its_oxygens_on_Hf": 0.48}}, "Si_O_Si_bridges": 46, "oxygens_on_one_Si": 4, "O_O_bonds": 0}, "structure_from_the_learned_potentials": {"cell_angstrom": [10.5, 10.5, 30.0], "elements": "O O O O O O O O O Si O O Si Si O Si Si Si O O O O O O O Si O O O O O Si O O O O O O O O O O Si Si Si O Si O O O Si O O O Si Si O O Si Si Si O Si O Si Si O O Si O Si Si O Hf O O O O O O O Hf Hf O O O Hf Hf O Hf O O O Hf Hf O Hf O O O Hf O O O O O O Hf O O O O Hf O O Hf O Hf Hf O O O O Hf O Hf O O O O O Hf O Hf Hf O Hf Hf O Hf O Hf O O P O O O O O P P O O O Al O O O O P P O O O O P Al O O", "tags": "10010001001010111010110111011000110111100011001000000010111011111011000022212112122111212112221111111212121121222111112212211211122222122122212211111111111111111111111111", "positions_angstrom": [[2.6, 2.642, 10.197], [7.977, 2.748, 6.987], [0.426, 9.484, 7.57], [2.826, 9.367, 13.125], [2.584, 2.646, 5.86], [4.185, 0.449, 6.321], [9.515, 9.741, 5.383], [2.095, 5.2, 10.229], [2.039, 4.202, 7.886], [7.746, 1.691, 8.183], [0.442, 10.031, 12.498], [6.371, 1.012, 7.726], [2.598, 1.179, 9.578], [0.568, 9.525, 5.943], [5.854, 6.573, 10.499], [5.334, 5.228, 9.773], [0.755, 6.307, 12.955], [9.56, 9.828, 8.357], [8.418, 2.814, 12.542], [1.297, 8.131, 5.446], [8.591, 6.34, 10.152], [4.043, 0.5, 9.822], [8.597, 4.931, 5.746], [7.483, 7.827, 12.128], [7.579, 2.176, 9.745], [3.015, 3.998, 10.937], [0.085, 3.268, 6.358], [6.718, 7.003, 15.628], [5.888, 9.226, 10.7], [8.351, 9.051, 7.602], [9.152, 0.88, 8.187], [5.559, 10.349, 6.979], [0.271, 4.763, 12.697], [10.084, 7.226, 12.265], [2.138, 6.81, 7.622], [1.478, 0.287, 10.29], [9.829, 9.371, 9.91], [4.264, 2.69, 14.228], [2.77, 3.808, 12.528], [9.245, 4.48, 8.33], [2.243, 1.184, 8.012], [7.773, 6.522, 7.697], [8.618, 6.753, 11.729], [3.242, 8.133, 12.14], [9.147, 3.828, 6.821], [1.614, 5.299, 5.563], [9.308, 4.194, 12.266], [8.038, 7.598, 5.36], [1.598, 0.23, 5.61], [6.657, 4.666, 8.957], [1.607, 3.85, 6.368], [4.051, 5.562, 8.88], [10.165, 6.702, 6.726], [6.602, 9.758, 5.839], [8.664, 2.375, 10.937], [1.216, 6.734, 6.286], [9.53, 3.741, 10.697], [4.761, 7.707, 12.577], [4.604, 9.489, 9.75], [2.69, 1.112, 6.443], [5.992, 7.823, 11.516], [2.16, 6.93, 12.393], [0.08, 10.386, 10.959], [3.429, 8.545, 10.52], [1.684, 10.474, 13.459], [8.066, 5.465, 8.877], [4.643, 4.206, 10.833], [9.555, 1.085, 11.042], [8.619, 6.443, 6.324], [5.19, 9.317, 8.211], [2.451, 5.576, 8.634], [8.099, 9.102, 5.99], [5.536, 3.984, 22.822], [4.067, 7.484, 24.21], [2.771, 2.237, 24.585], [3.802, 8.079, 18.597], [5.213, 9.234, 24.635], [4.297, 7.502, 15.958], [9.402, 7.768, 18.667], [8.066, 3.986, 22.632], [0.378, 9.742, 17.28], [6.653, 5.734, 23.113], [1.402, 2.237, 23.11], [1.678, 2.227, 20.93], [6.954, 5.738, 20.994], [1.334, 7.44, 19.181], [1.403, 9.236, 23.108], [0.399, 5.579, 19.155], [10.464, 2.234, 24.636], [3.123, 0.473, 20.549], [6.454, 1.317, 16.812], [2.772, 9.239, 24.582], [2.77, 5.74, 24.584], [4.066, 0.484, 24.212], [8.081, 4.142, 20.488], [4.228, 2.549, 20.203], [3.038, 4.155, 20.553], [2.802, 10.118, 16.68], [1.791, 4.04, 18.95], [0.873, 6.285, 14.579], [5.454, 9.071, 19.306], [2.816, 7.486, 22.625], [1.626, 9.259, 21.004], [5.211, 5.733, 24.635], [1.79, 0.37, 19.142], [8.021, 5.737, 24.589], [7.281, 2.23, 20.866], [5.328, 2.179, 18.527], [0.286, 3.987, 22.823], [6.83, 9.244, 20.971], [0.287, 7.486, 22.822], [10.465, 9.236, 24.635], [9.317, 7.486, 24.215], [9.787, 0.821, 19.484], [6.726, 3.87, 18.716], [8.124, 7.705, 17.086], [9.38, 5.818, 20.473], [0.336, 9.288, 19.339], [4.065, 3.983, 24.213], [8.067, 0.486, 22.631], [9.364, 9.156, 20.771], [8.023, 2.238, 24.59], [8.068, 7.485, 22.631], [0.746, 2.194, 19.009], [4.05, 5.805, 20.343], [6.654, 2.236, 23.115], [4.142, 9.14, 20.866], [4.557, 0.396, 19.046], [9.741, 3.612, 19.359], [2.816, 0.486, 22.626], [5.538, 0.486, 22.823], [9.319, 0.484, 24.214], [0.288, 0.486, 22.819], [1.402, 5.737, 23.109], [2.92, 7.461, 20.462], [5.213, 2.235, 24.64], [6.654, 9.235, 23.112], [8.189, 0.36, 20.556], [5.54, 7.485, 22.822], [9.316, 3.985, 24.217], [8.022, 9.238, 24.588], [8.168, 7.466, 20.441], [2.814, 3.986, 22.628], [10.464, 5.736, 24.638], [0.579, 6.758, 16.029], [8.263, 5.392, 12.541], [8.093, 5.565, 17.529], [8.114, 9.766, 16.63], [1.731, 7.662, 16.387], [1.878, 3.308, 14.833], [1.354, 0.154, 16.539], [6.879, 10.43, 17.216], [1.553, 5.677, 20.984], [9.723, 7.471, 15.904], [4.828, 5.276, 15.049], [4.94, 3.566, 15.6], [2.36, 1.433, 13.13], [6.906, 7.692, 18.849], [5.557, 5.712, 17.376], [1.08, 0.04, 14.979], [5.337, 6.431, 15.9], [6.842, 4.738, 17.407], [4.341, 3.029, 17.164], [6.701, 3.862, 16.177], [0.462, 5.642, 17.058], [1.127, 1.596, 17.013], [2.776, 2.839, 13.782], [3.203, 8.408, 16.974], [7.109, 0.118, 18.8], [5.754, 9.393, 17.178]]}, "structure_after_r2SCAN": {"cell_angstrom": [10.5, 10.5, 30.0], "elements": "O O O O O O O O O Si O O Si Si O Si Si Si O O O O O O O Si O O O O O Si O O O O O O O O O O Si Si Si O Si O O O Si O O O Si Si O O Si Si Si O Si O Si Si O O Si O Si Si O Hf O O O O O O O Hf Hf O O O Hf Hf O Hf O O O Hf Hf O Hf O O O Hf O O O O O O Hf O O O O Hf O O Hf O Hf Hf O O O O Hf O Hf O O O O O Hf O Hf Hf O Hf Hf O Hf O Hf O O P O O O O O P P O O O Al O O O O P P O O O O P Al O O", "tags": "10010001001010111010110111011000110111100011001000000010111011111011000022212112122111212112221111111212121121222111112212211211122222122122212211111111111111111111111111", "positions_angstrom": [[2.601, 2.647, 10.168], [7.977, 2.748, 6.987], [0.426, 9.484, 7.57], [2.797, 9.354, 13.088], [2.584, 2.646, 5.86], [4.185, 0.449, 6.321], [9.515, 9.741, 5.383], [2.08, 5.201, 10.214], [2.039, 4.202, 7.886], [7.746, 1.691, 8.183], [0.413, 9.973, 12.425], [6.371, 1.012, 7.726], [2.603, 1.177, 9.573], [0.568, 9.525, 5.943], [5.847, 6.583, 10.492], [5.336, 5.233, 9.772], [0.765, 6.301, 12.842], [9.56, 9.828, 8.357], [8.422, 2.807, 12.524], [1.297, 8.131, 5.446], [8.58, 6.35, 10.141], [4.053, 0.513, 9.822], [8.597, 4.931, 5.746], [7.479, 7.84, 12.115], [7.556, 2.152, 9.75], [3.011, 4.002, 10.909], [0.085, 3.268, 6.358], [6.6, 7.072, 15.368], [5.889, 9.243, 10.695], [8.351, 9.051, 7.602], [9.152, 0.88, 8.187], [5.559, 10.349, 6.979], [0.255, 4.759, 12.63], [10.084, 7.226, 12.196], [2.138, 6.81, 7.622], [1.48, 0.271, 10.259], [9.801, 9.358, 9.899], [4.214, 2.641, 14.128], [2.731, 3.813, 12.486], [9.245, 4.48, 8.33], [2.243, 1.184, 8.012], [7.773, 6.522, 7.697], [8.603, 6.762, 11.713], [3.239, 8.136, 12.093], [9.147, 3.828, 6.821], [1.614, 5.299, 5.563], [9.282, 4.2, 12.238], [8.038, 7.598, 5.36], [1.598, 0.23, 5.61], [6.657, 4.666, 8.957], [1.607, 3.85, 6.368], [4.051, 5.562, 8.88], [10.165, 6.702, 6.726], [6.602, 9.758, 5.839], [8.656, 2.374, 10.924], [1.216, 6.734, 6.286], [9.469, 3.766, 10.66], [4.753, 7.727, 12.557], [4.609, 9.503, 9.743], [2.69, 1.112, 6.443], [5.99, 7.837, 11.504], [2.167, 6.923, 12.278], [0.073, 10.381, 10.91], [3.435, 8.552, 10.482], [1.645, 10.466, 13.36], [8.066, 5.465, 8.877], [4.639, 4.213, 10.829], [9.598, 1.119, 10.996], [8.619, 6.443, 6.324], [5.19, 9.317, 8.211], [2.451, 5.576, 8.634], [8.099, 9.102, 5.99], [5.368, 4.062, 22.564], [3.898, 7.562, 23.951], [2.602, 2.315, 24.326], [3.67, 8.128, 18.357], [5.044, 9.312, 24.376], [4.159, 7.502, 15.707], [9.278, 7.788, 18.42], [7.897, 4.063, 22.374], [0.187, 9.818, 17.079], [6.484, 5.812, 22.854], [1.233, 2.315, 22.851], [1.513, 2.307, 20.682], [6.781, 5.827, 20.72], [1.188, 7.525, 18.965], [1.235, 9.314, 22.849], [0.238, 5.67, 18.94], [10.296, 2.312, 24.378], [2.96, 0.551, 20.308], [6.264, 1.4, 16.522], [2.603, 9.317, 24.324], [2.601, 5.818, 24.325], [3.898, 0.562, 23.954], [7.93, 4.234, 20.253], [4.084, 2.633, 19.995], [2.874, 4.226, 20.296], [2.65, 10.211, 16.516], [1.623, 4.113, 18.71], [0.924, 6.308, 14.452], [5.286, 9.155, 19.054], [2.648, 7.564, 22.366], [1.468, 9.345, 20.761], [5.042, 5.811, 24.376], [1.627, 0.452, 18.91], [7.852, 5.815, 24.33], [7.069, 2.301, 20.573], [5.269, 2.243, 18.388], [0.118, 4.064, 22.564], [6.658, 9.317, 20.703], [0.119, 7.564, 22.563], [10.296, 9.314, 24.376], [9.148, 7.563, 23.956], [9.614, 0.916, 19.274], [6.645, 3.96, 18.478], [8.048, 7.757, 16.805], [9.207, 5.908, 20.246], [0.183, 9.357, 19.12], [3.896, 4.061, 23.954], [7.898, 0.564, 22.372], [9.178, 9.23, 20.497], [7.854, 2.315, 24.331], [7.899, 7.562, 22.372], [0.568, 2.287, 18.782], [3.89, 5.871, 20.108], [6.485, 2.314, 22.856], [3.985, 9.206, 20.625], [4.409, 0.484, 18.852], [9.58, 3.705, 19.139], [2.647, 0.564, 22.368], [5.37, 0.564, 22.564], [9.15, 0.562, 23.955], [0.119, 0.564, 22.56], [1.233, 5.815, 22.85], [2.781, 7.53, 20.217], [5.044, 2.312, 24.381], [6.486, 9.313, 22.854], [8.004, 0.434, 20.288], [5.372, 7.562, 22.563], [9.148, 4.063, 23.958], [7.853, 9.316, 24.329], [7.99, 7.545, 20.165], [2.645, 4.064, 22.37], [10.295, 5.814, 24.379], [0.525, 6.848, 15.842], [8.247, 5.403, 12.531], [8.016, 5.64, 17.279], [7.839, 9.784, 16.334], [1.627, 7.797, 16.223], [1.82, 3.238, 14.75], [1.196, 0.222, 16.374], [6.633, 10.5, 16.921], [1.388, 5.748, 20.738], [9.666, 7.534, 15.632], [4.759, 5.278, 14.825], [4.894, 3.579, 15.449], [2.322, 1.415, 13.0], [6.782, 7.824, 18.531], [5.483, 5.778, 17.136], [0.947, 0.091, 14.822], [5.234, 6.464, 15.652], [6.765, 4.81, 17.168], [4.297, 3.141, 17.044], [6.653, 3.922, 15.948], [0.374, 5.739, 16.865], [0.935, 1.664, 16.816], [2.728, 2.802, 13.699], [3.148, 8.51, 16.726], [6.923, 0.21, 18.504], [5.451, 9.53, 16.917]]}, "run_times": ["melt and quench of 2 cells with the learned potential PET-MAD, 64 runs (170 atoms): 2,314 to 6,516 s each on 4 vCPUs (AMD EPYC, Intel Xeon).", "r²SCAN relaxation, 128 runs (170 atoms): 113 to 1,440 s each on 16 vCPUs (AMD EPYC, Intel Xeon).", "HSE06 single point, 3 runs (170 atoms): 576 to 967 s each on 16 vCPUs (AMD EPYC, Intel Xeon)."]}